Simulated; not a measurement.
{"formula": "InGa7As8", "space_group": "F-43m", "property": "point defect", "of": {"defect": "Mg on In's site"}, "method": {"name": "r²SCAN supercell at one k-point, searched from several starting structures in PBEsol, corrected for its size, and set against HSE06's band edges", "program": "VASP 6.6.1, with our DFT code for the band edges and the permittivity, and pydefect 0.10.1 for the correction", "known_error": "Twenty-four acceptors' levels were 0.26 eV from measured ones on average, and mostly too deep; formation energies were 0.5 eV off for Schottky and Frenkel pairs, nearly all in halides, and a like calculation of neutral oxygen vacancies was 0.8 eV off."}, "notes": ["Charges from +1 to −1 were calculated, in a supercell of 64 atoms whose images lie 11.4 Å apart. There, at one mean-value k-point, away from Γ, VASP relaxed six defect structures with PBEsol, and then, with r²SCAN, the best at each charge that the defect held. A relaxation stops, often at its first step in the second functional, once it is predicted to gain under 4 meV more in the first or 8 meV in the second, and that gain is counted. One that runs out of steps may have up to 50 meV left. The size correction (after Kumagai and Oba) uses a static permittivity of 14.1.", "Only the nearest neighbours are listed, so longer bonds may be left out."], "values": {"host_band_gap_eV": 1.05, "stable_charges": [0, -1], "transition_levels": [{"charges": "0/-1", "above_valence_band_eV": 0.03, "below_conduction_band_eV": 1.02, "kind": "shallow acceptor"}], "formation_energy_with_fermi_level_at_valence_band_top_eV": {"0": 0.87, "-1": 0.9}, "formation_energy_with_fermi_level_in_mid_gap_eV": 0.37, "growth_for_these_energies": {"favours_the_defect": "most", "chemical_potentials_from_elements_at_0_K_eV": {"Mg": -1.28, "In": -0.72}, "in_equilibrium_with": ["the phases into which the crystal would decompose, in its place", "solid GaAs from the Materials Project", "solid Mg₃As₂ from the Materials Project", "solid MgAs₄ from the Materials Project"]}}, "structure": {"cell": {"a": 11.448}, "sites": [["In", "4a", 0, 0, 0], ["Ga", "4b", 0.5, 0.5, 0.5], ["Ga", "24g", 0.0001, 0.25, 0.25], ["As", "16e", 0.1298, 0.1298, 0.1298], ["As", "16e", 0.625, 0.625, 0.625]], "relaxed_in": "r²SCAN", "starting_structure": "an ordered model of a disordered alloy, made by putting other elements into a structure from the Materials Project or the Crystallography Open Database and relaxing it with the learned potential PET-OMat"}, "ground_state": {"method": "r²SCAN", "program": "our DFT code", "energy_above_hull_meV_per_atom": 14, "magnetic_order": "none"}, "notes_on_the_results": {"notes": ["Aligned by the mean electrostatic potential, HSE06's valence-band top lies 0.16 eV below r²SCAN's, and its conduction-band bottom 0.23 eV above r²SCAN's, whose gap is 0.66 eV with the supercell's settings. Unless it is said below, a deep level stays put while those edges move, so its depth changes by that edge's shift.", "The level (0/−1) is shallow: no deeper state of its hole was found by a search that began in PBEsol, and a hydrogen-like model with a calculated band mass of 0.44 free-electron masses binds it by roughly 0.03 eV.", "At a charge of −1, it has 4 As at 2.50 Å, where In had 4 As at 2.57 Å.", "These energies put the crystal 14 meV per atom above its competing phases of other formulas, which is within the functional's error, so it is taken as level with them, which narrows the chemical potentials' range or fixes them.", "With the Fermi level less than 0.15 eV below the conduction-band bottom its energy is below zero, so it would form until it had pushed the Fermi level back.", "The remaining notes are on the crystal's structure and ground state.", "At its size, the gap in r²SCAN is typically 20 to 40% too narrow, by our tests, and can be under half the real one."]}, "run_times": {"this_property": ["Our DFT code, r²SCAN single point (16 atoms, 3×3×3 k-mesh): 6 s on 4 vCPUs (AMD EPYC).", "Our DFT code, HSE06 single point (16 atoms, 4×4×4 k-mesh): 68 s on 16 vCPUs (AMD EPYC).", "Our DFT code, r²SCAN single point with band energies (16 atoms, 4×4×4 k-mesh, bands at 4 k-points): 10 s on 4 vCPUs (AMD EPYC).", "Our DFT code, r²SCAN DFPT Γ-point phonons, permittivity and Born charges with their ground state (16 atoms, 5×5×5 k-mesh, 5×5×5 k-mesh for the density and further k-points of its own for the field's response): 1.9 min on 16 vCPUs (AMD EPYC).", "pydefect, finite-size charge corrections, 5 runs: 2 to 3 s each on 4 vCPUs (AMD EPYC), summing to 12 s.", "Its runs, timed or not, include those on the perfect crystal, and any on an element, but not those behind its hull of competing phases."]}}